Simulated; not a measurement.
{"series": "Capture at the (+2/+1) level of H_i in wurtzite ZnO, alone and with a neighbouring defect", "what_changes": "the neighbour", "about": "These values are gathered from the members' own records, and the series may have further members that aren't given here. A pair of members is compared in the methods that have both. The methods disagree on it if two put it in opposite orders, each by more than any stated margin, and it's otherwise too close to tell if one is within that margin. Signs are counted likewise. A percentage is null where the mean size is within the margin. Agreement between methods doesn't show that they're right.", "quantities": [{"quantity": "the level above the valence band, in eV", "methods_and_checks": ["DFT, in supercells of 120 to 224 sites, with the screened hybrid HSE06, r²SCAN with 1/ε∞ of exact exchange (DD-r²SCAN), the middle-range hybrid HISS and plain r²SCAN. Each has its own band edges and its own curves, along the line between the two charges' minima. A small v is a vacancy. HSE06's levels passed their lab check, missing 55 measured ones, mostly in Si, Ge and GaN, by 0.13 eV on average (10% of the gap), while HISS's and r²SCAN's failed it. HSE06's differences within a host missed by 0.14 eV, nearly their own mean size, its only three in oxides were about 0.4 eV too shallow, and no gate oxide or silicon nitride was checked."], "members": [{"member": "Si_Zn–H_i", "note": "+2 is never the stable charge. Its own record has further notes.", "HSE06": 1.11, "DD-r²SCAN": 1.6, "HISS": 1.65, "r²SCAN": 0.3}, {"member": "Sn_Zn–H_i", "note": "+2 is never the stable charge. Its own record has further notes.", "HSE06": 0.91, "DD-r²SCAN": 1.36, "HISS": 1.45, "r²SCAN": 0.06}], "agreement": {"margin": 0.03, "all methods": {"on_each_member's_sign": {"agree": 2, "disagree": 0}, "on_each_pair's_order": {"agree": 1, "disagree": 0}}, "DD-r²SCAN against HSE06": {"on_each_member's_sign": {"agree": 2, "disagree": 0}, "on_each_pair's_order": {"agree": 1, "disagree": 0}, "mean_difference": 0.47, "mean_absolute_difference_as_percent_of_the_mean_size": 46.5, "mean_absolute_difference_in_changes_between_members_as_percent_of_their_mean_size": 20.0}, "HISS against HSE06": {"on_each_member's_sign": {"agree": 2, "disagree": 0}, "on_each_pair's_order": {"agree": 1, "disagree": 0}, "mean_difference": 0.54, "mean_absolute_difference_as_percent_of_the_mean_size": 53.5, "mean_absolute_difference_in_changes_between_members_as_percent_of_their_mean_size": 0.0}, "r²SCAN against HSE06": {"on_each_member's_sign": {"agree": 2, "disagree": 0}, "on_each_pair's_order": {"agree": 1, "disagree": 0}, "mean_difference": -0.83, "mean_absolute_difference_as_percent_of_the_mean_size": 82.2, "mean_absolute_difference_in_changes_between_members_as_percent_of_their_mean_size": 20.0}}}, {"quantity": "the mean of the two charges' relaxation energies, in eV", "methods_and_checks": ["DFT, in supercells of 120 to 224 sites, with the screened hybrid HSE06, r²SCAN with 1/ε∞ of exact exchange (DD-r²SCAN), the middle-range hybrid HISS and plain r²SCAN. Each has its own band edges and its own curves, along the line between the two charges' minima. A small v is a vacancy. These missed their lab check: 20 in HSE06, mostly in GaN, were too large by 0.17 eV on average (53% of their mean), as an offset and not a factor, though changes within a host were good to 28%."], "members": [{"member": "Si_Zn–H_i", "note": "+2 is never the stable charge. Its own record has further notes. r²SCAN's rests on an extended curve.", "HSE06": 1.31, "DD-r²SCAN": 1.44, "HISS": 1.62, "r²SCAN": 0.95}, {"member": "Sn_Zn–H_i", "note": "+2 is never the stable charge. Its own record has further notes. r²SCAN's rests on an extended curve.", "HSE06": 0.86, "DD-r²SCAN": 0.9, "HISS": 1.0, "r²SCAN": 0.68}], "agreement": {"margin": 0.03, "all methods": {"on_each_member's_sign": {"agree": 2, "disagree": 0}, "on_each_pair's_order": {"agree": 1, "disagree": 0}}, "DD-r²SCAN against HSE06": {"on_each_member's_sign": {"agree": 2, "disagree": 0}, "on_each_pair's_order": {"agree": 1, "disagree": 0}, "mean_difference": 0.085, "mean_absolute_difference_as_percent_of_the_mean_size": 7.8, "mean_absolute_difference_in_changes_between_members_as_percent_of_their_mean_size": 20.0}, "HISS against HSE06": {"on_each_member's_sign": {"agree": 2, "disagree": 0}, "on_each_pair's_order": {"agree": 1, "disagree": 0}, "mean_difference": 0.225, "mean_absolute_difference_as_percent_of_the_mean_size": 20.7, "mean_absolute_difference_in_changes_between_members_as_percent_of_their_mean_size": 37.8}, "r²SCAN against HSE06": {"on_each_member's_sign": {"agree": 2, "disagree": 0}, "on_each_pair's_order": {"agree": 1, "disagree": 0}, "mean_difference": -0.27, "mean_absolute_difference_as_percent_of_the_mean_size": 24.9, "mean_absolute_difference_in_changes_between_members_as_percent_of_their_mean_size": 40.0}}}, {"quantity": "the classical barrier to capturing an electron, in eV, where the level is in the gap and the curves give one under 2.5", "methods_and_checks": ["DFT, in supercells of 120 to 224 sites, with the screened hybrid HSE06, r²SCAN with 1/ε∞ of exact exchange (DD-r²SCAN), the middle-range hybrid HISS and plain r²SCAN. Each has its own band edges and its own curves, along the line between the two charges' minima. A small v is a vacancy. These missed their lab check: half of 16 in HSE06 were 0.12 to 2.3 eV where the measured activation energy is under 0.09, so a high one doesn't show that the real capture is slow."], "members": [{"member": "Si_Zn–H_i", "note": "+2 is never the stable charge. Its own record has further notes.", "HSE06": 0.02, "DD-r²SCAN": 0.07, "HISS": 0.03, "r²SCAN": 0.01}, {"member": "Sn_Zn–H_i", "note": "+2 is never the stable charge. Its own record has further notes. DD-r²SCAN's, HISS's and r²SCAN's rest on an extended curve.", "r²SCAN": 0.08}]}, {"quantity": "the classical barrier to capturing a hole, in eV, where the level is in the gap and the curves give one under 2.5", "methods_and_checks": ["DFT, in supercells of 120 to 224 sites, with the screened hybrid HSE06, r²SCAN with 1/ε∞ of exact exchange (DD-r²SCAN), the middle-range hybrid HISS and plain r²SCAN. Each has its own band edges and its own curves, along the line between the two charges' minima. A small v is a vacancy. These missed their lab check: half of 16 in HSE06 were 0.12 to 2.3 eV where the measured activation energy is under 0.09, so a high one doesn't show that the real capture is slow."], "members": [{"member": "Si_Zn–H_i", "note": "+2 is never the stable charge. Its own record has further notes. DD-r²SCAN's rests on an extended curve.", "HSE06": 0.02, "DD-r²SCAN": 0.0, "HISS": 0.0}, {"member": "Sn_Zn–H_i", "note": "+2 is never the stable charge. Its own record has further notes.", "HSE06": 0.0, "DD-r²SCAN": 0.08, "HISS": 0.07}]}]}